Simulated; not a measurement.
{"formula": "La2SiO4(CN2)", "space_group": "P-1", "property": "Seebeck coefficient against doping and temperature", "of": {"carriers": "holes"}, "method": {"name": "Boltzmann equation at a constant relaxation time, on r²SCAN's bands with spin–orbit coupling", "program": "The DFT code and BoltzTraP2 26.3.1", "known_error": "In our only tests with gaps over 1 eV in r²SCAN, on three oxides and TiCoSb, whose gaps reach 2.2 eV, it fell short of all 14 measured coefficients, typically by a third."}, "notes": ["BoltzTraP2 interpolated the bands from 235 k-points that symmetry leaves distinct, and misses further points near the edges by about 1 meV.", "Each mass is that of one parabolic band with as many holes and the same conductivity or Seebeck coefficient.", "While one sign of carrier conducts, the coefficient depends on how the relaxation time changes with energy, and not on its length. The second set of values has scattering in proportion to the density of states, which in doped crystals missed measurements by more, nearly always falling short, and sometimes had the wrong sign.", "The highest power factor is sought among the dopings of 10¹⁷ to 10²¹ per cm³ that give the coefficient the carriers' own sign, and leave the Fermi level within 0.5 eV of the gap.", "Doping only moves the Fermi level in the static crystal's bands, which is crude at 10²¹ per cm³. Phonon drag and polarons are left out, and whether the crystal can be so doped or so heated isn't calculated.", "The remaining notes are on the crystal's structure and ground state.", "The gap in r²SCAN is typically 20 to 30% too narrow, by our tests."], "caution": "Some of these results are doubtful; see the notes after them.", "structure": {"cell": {"a": 6.55, "b": 6.817, "c": 6.833, "alpha": 86.99, "beta": 73.47, "gamma": 74.4}, "sites": [["La", "2i", 0.0471, 0.1785, 0.2148], ["La", "2i", 0.4376, 0.2658, 0.6721], ["Si", "2i", 0.4545, 0.7999, 0.8133], ["C", "2i", 0.0618, 0.6799, 0.3047], ["O", "2i", 0.2251, 0.9816, 0.8882], ["O", "2i", 0.3687, 0.1101, 0.3669], ["O", "2i", 0.3856, 0.6348, 0.697], ["O", "2i", 0.4158, 0.2734, 0.0182], ["N", "2i", 0.0228, 0.4325, 0.7601], ["N", "2i", 0.1382, 0.7988, 0.373]], "relaxed_in": "r²SCAN", "starting_structure": "a calculated one from the Open Quantum Materials Database"}, "values": {"net_doping_per_cm3": [1e+18, 1e+19, 1e+20, 1e+21], "seebeck_coefficient_microvolt_per_K": {"300 K": [637, 439, 242, 66], "600 K": [704, 505, 307, 119], "900 K": [746, 547, 350, 159]}, "seebeck_coefficient_with_scattering_by_density_of_states_microvolt_per_K": {"300 K": [607, 409, 216, 50], "600 K": [675, 476, 279, 89], "900 K": [710, 512, 314, 118]}, "seebeck_coefficient_by_axis_microvolt_per_K": {"best conducting": {"300 K": [640, 441, 245, 71], "600 K": [706, 508, 310, 119], "900 K": [744, 546, 348, 154]}, "second": {"300 K": [628, 429, 231, 34], "600 K": [686, 488, 290, 110], "900 K": [746, 548, 351, 176]}, "third": {"300 K": [621, 423, 227, 46], "600 K": [713, 515, 320, 163], "900 K": [789, 591, 395, 218]}}, "conductivity_over_relaxation_time_1e18_per_ohm_m_s": {"300 K": [0.018, 0.18, 1.8, 15], "600 K": [0.016, 0.16, 1.6, 14], "900 K": [0.013, 0.13, 1.3, 12]}, "conductivity_over_relaxation_time_by_axis_1e18_per_ohm_m_s": {"best conducting": {"300 K": [0.044, 0.44, 4.4, 40], "600 K": [0.04, 0.4, 3.9, 35], "900 K": [0.034, 0.34, 3.3, 30]}, "second": {"300 K": [0.0081, 0.081, 0.8, 5.5], "600 K": [0.0063, 0.063, 0.61, 4.6], "900 K": [0.0051, 0.051, 0.5, 4.3]}, "third": {"300 K": [0.0014, 0.014, 0.14, 0.95], "600 K": [0.0012, 0.012, 0.11, 0.99], "900 K": [0.0011, 0.011, 0.11, 1.1]}}, "fermi_level_below_the_valence_band_top_eV": {"300 K": [-0.13, -0.07, -0.01, 0.11], "600 K": [-0.31, -0.19, -0.07, 0.09], "900 K": [-0.52, -0.34, -0.16, 0.06]}, "conductivity_mass_in_electron_masses": {"300 K": [1.6, 1.6, 1.6, 1.8], "600 K": [1.8, 1.8, 1.8, 2.1], "900 K": [2.1, 2.1, 2.1, 2.4]}, "seebeck_mass_in_electron_masses": {"300 K": [3.0, 3.0, 3.0, 2.3], "600 K": [2.5, 2.5, 2.5, 2.2], "900 K": [2.4, 2.4, 2.3, 2.2]}, "highest_power_factor_over_relaxation_time_1e10_W_per_m_K2_s": {"300 K": 12, "600 K": 22, "900 K": 30}, "doping_at_that_power_factor_per_cm3": {"300 K": 3e+20, "600 K": 5e+20, "900 K": 8e+20}, "seebeck_coefficient_at_that_power_factor_microvolt_per_K": {"300 K": 166, "600 K": 175, "900 K": 176}, "gap_of_these_bands_eV": 4.11}, "ground_state": {"method": "r²SCAN", "program": "dft", "energy_above_hull_meV_per_atom": 0, "magnetic_order": "none"}, "notes_on_the_results": {"notes": ["The bands have a gap of 4.11 eV, against a gap of 4.12 eV without spin–orbit coupling. r²SCAN puts empty f bands too low and filled ones too high, so these results would be unreliable if the narrow f bands of La lay near a band edge, which this calculation doesn't tell.", "Within 0.3 eV of their top, the valence bands have maxima at the zone-boundary point k = (0.5, 0.5, 0.5) (one valley), at the zone-boundary point k = (0.5, 0.5, 0.5) (one valley, 0.22 eV lower) and at the zone-boundary point k = (0.5, 0, 0.5) (one valley, 0.22 eV lower). Here k is in the reciprocal axes of the conventional cell. Valleys with a barrier of under 15 meV between them count as one.", "The values without an axis are for grains of all orientations side by side. In so low a symmetry the axes are the conductivity's principal ones, which are found anew at each doping and temperature. It can conduct under 5% as well along the third as it does at best, so the coefficient there is of little use."]}, "run_times": {"this_property": ["r²SCAN+SOC single point with band energies, 2 runs (20 atoms, 36 k-points): 26 s (bands at 76 k-points) and 2.1 min (bands at 195 k-points) on 16 vCPUs.", "BoltzTraP2, band interpolation and Boltzmann transport (20 atoms, 24 bands, 235 irreducible k-points): 6 s on 4 vCPUs (AMD EPYC).", "BoltzTraP2, band interpolation and search for valleys (20 atoms, 24 bands, 235 irreducible k-points): 2 s on 4 vCPUs (AMD EPYC).", "Together these used 41 vCPU-minutes."]}}